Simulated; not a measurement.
{"material": "amorphous Zn₇₃Sn₂₇ oxide", "family": "amorphous oxide semiconductors", "design": {"base": "Zn", "second": "Sn", "second_percent": 27, "third": null, "third_percent": 0, "fourth": null, "fourth_percent": 0}, "nominal_atomic_percent": {"O": 55.95, "Sn": 11.89, "Zn": 32.16}, "method": "One cell of this glass, which learned potentials quenched from the melt and DFT then relaxed. One cell's values scatter about the glass's. Springs kept the hot anions from pairing. So fast a quench leaves more disorder than a real glass has, and the composition may really crystallise or unmix. VASP then calculated the cells in r²SCAN+rVV10 at one k-point, without spin. A cell counts as relaxed if no force is over 0.15 eV/Å. A learned potential proposes how the ions follow a strain or a field, and directions in which it slides are pinned. That can leave one cell's modulus a fifth too high. The moduli are Voigt's averages, an upper bound. Neighbours are counted within 1.32 times the cation's usual distance to its three nearest anions, and their means are over the cations. The mean bond length averages each kind of bond's median. The formation energy is from the elements' crystals and molecules, whose runs had their own cutoff and k-meshes, with no correction. The electrons' responses are plain r²SCAN's. ε∞ is from our DFT code, by perturbation theory on a 3×3×3 mesh, with the cells as VASP had relaxed them. The ions' part of κ is VASP's, with Born charges from a finite field at one k-point. The spectrum is VASP's, of independent electrons on a 3×3×3 mesh, with the empty bands raised by HSE06's shift. Tauc's line is fitted where α is 30,000 to 200,000 per cm, and no gap is given where it ends well below the cells' lowest transitions. The index is at 633 nm, from our DFT code's ε∞, with that spectrum's dispersion.", "check_against_measurements": {"summary": "Against measurements on dense films and bulk glasses of oxides and oxynitrides, this method's mean error, and its root-mean-square error in a change, were: density 1% low and 5% (45 cases); Young's modulus 18% low and 21% (29 cases); index 1% high and 3% (34 cases); dielectric constant κ 3% low and 37% (76 cases); Tauc gap 13% low and 23% (31 cases, and 1 with no value). Over amorphous materials of all sorts, they were 1% high and 2% for 50 bond lengths, and 1% high and 13% for 53 coordination numbers. No formation energy or thermal conductivity was compared. Those cases had ε∞ from VASP's finite field at one k-point, so the index and κ with our DFT code's ε∞ haven't been compared with measurements.", "properties": {"density": {"bar": "met", "least_change_taken_as_resolved": "12%"}, "Young's modulus": {"bar": "missed, with an error in a change of 21% (23% among films), against a bar of 11% and 64% for predicting no change", "least_change_taken_as_resolved": "26%"}, "refractive index": {"bar": "missed, with an error in a change of 4.1% among films, against a bar of 3.5% and 19% for predicting no change", "least_change_taken_as_resolved": "7%"}, "dielectric constant κ": {"bar": "missed, with an error in a change of 37% (45% among films), against a bar of 15% and 90% for predicting no change", "least_change_taken_as_resolved": "57%"}, "mean bond length": {"bar": "missed, with an error in a change of 2.7% among films, against a bar of 2% and 22% for predicting no change", "least_change_taken_as_resolved": "4%"}, "mean coordination number": {"bar": "missed, with an error in a change of 13% (15% among films), against a bar of 10% and 69% for predicting no change", "least_change_taken_as_resolved": "17%"}}}, "atoms_in_the_cell": {"O": 56, "Sn": 12, "Zn": 32}, "density_g_per_cm3": 5.867, "youngs_modulus_gpa": 99.634, "mean_coordination": 4.682, "mean_bond_length_angstrom": 2.015, "formation_energy_ev_per_atom": -1.615, "static_dielectric_constant": 13.956, "refractive_index": 2.119, "bulk_modulus_gpa": 101.187, "shear_modulus_gpa": 37.291, "electronic_dielectric_constant": 4.223, "hse06_gap_between_levels_at_gamma_ev": 2.155, "failures": [], "structure_from_the_learned_potential": {"cubic_cell_side_angstrom": 10.824, "positions_angstrom": {"O": [[3.97, 4.861, 6.416], [8.266, 7.94, 6.005], [0.677, 0.622, 4.96], [8.353, 3.117, 4.101], [2.012, 1.267, 2.371], [6.162, 8.472, 1.329], [8.846, 9.251, 2.87], [5.182, 2.678, 2.479], [9.56, 2.981, 6.796], [9.472, 8.09, 0.342], [2.928, 5.575, 9.141], [0.501, 7.385, 2.341], [10.454, 2.792, 0.592], [10.092, 5.851, 4.916], [0.602, 6.221, 10.518], [0.258, 3.43, 3.561], [1.158, 5.909, 6.809], [4.495, 0.359, 1.114], [7.087, 1.583, 7.809], [3.921, 10.63, 4.296], [8.858, 9.908, 8.447], [7.31, 7.098, 8.875], [5.954, 4.531, 8.824], [5.734, 8.191, 4.057], [0.04, 10.234, 0.163], [3.991, 1.823, 7.695], [2.162, 1.481, 10.326], [4.811, 7.477, 7.068], [6.044, 9.945, 6.338], [7.287, 5.362, 6.339], [3.451, 2.824, 4.359], [3.19, 9.673, 6.894], [5.699, 2.45, 10.508], [3.233, 4.017, 0.982], [10.008, 0.936, 2.461], [6.693, 0.523, 3.146], [6.059, 2.625, 5.437], [9.735, 5.027, 1.909], [2.539, 8.998, 1.463], [7.632, 3.021, 1.455], [4.36, 10.339, 9.247], [0.026, 9.032, 5.208], [0.984, 0.225, 7.786], [2.222, 5.31, 3.802], [8.713, 0.381, 5.509], [3.87, 6.426, 2.041], [6.083, 5.691, 0.727], [7.662, 0.28, 0.217], [2.888, 7.858, 4.785], [5.443, 5.094, 3.722], [10.42, 7.668, 8.08], [1.359, 2.973, 6.099], [1.663, 8.497, 9.464], [4.369, 7.635, 10.124], [7.708, 6.487, 3.023], [8.599, 4.534, 9.776]], "Sn": [[0.807, 8.243, 0.531], [1.263, 6.593, 8.669], [6.872, 4.124, 10.694], [7.939, 2.197, 5.939], [0.729, 1.17, 0.82], [1.598, 2.165, 4.165], [4.449, 8.964, 5.432], [5.808, 6.83, 2.526], [9.932, 10.421, 4.083], [6.296, 1.267, 1.341], [9.49, 3.025, 2.41], [3.726, 4.334, 2.868]], "Zn": [[8.906, 8.024, 9.279], [0.341, 5.496, 3.262], [8.986, 9.953, 1.005], [9.243, 7.083, 2.06], [3.236, 3.109, 6.512], [0.044, 9.664, 8.685], [2.447, 7.513, 2.951], [3.235, 10.517, 2.522], [6.71, 7.425, 6.984], [2.715, 0.55, 8.719], [10.262, 7.434, 6.109], [4.508, 5.754, 8.086], [7.802, 5.205, 8.164], [3.608, 5.866, 0.122], [10.243, 4.741, 0.044], [7.856, 0.528, 9.191], [2.682, 6.092, 5.574], [10.783, 4.399, 5.971], [5.526, 2.671, 8.465], [6.265, 7.418, 10.439], [8.006, 9.746, 6.627], [4.363, 9.391, 0.253], [0.123, 1.645, 6.922], [5.683, 4.582, 5.668], [5.082, 1.378, 4.168], [6.698, 3.614, 3.304], [3.785, 8.59, 8.499], [1.524, 9.888, 6.044], [3.68, 2.21, 0.434], [8.185, 6.27, 4.838], [5.139, 0.187, 7.585], [6.864, 9.456, 3.083]]}}, "structure_relaxed_by_dft": {"cubic_cell_side_angstrom": 10.769, "positions_angstrom": {"O": [[3.944, 4.859, 6.421], [8.232, 7.898, 5.95], [0.685, 0.602, 4.93], [8.329, 3.111, 4.081], [2.016, 1.271, 2.353], [6.1, 8.442, 1.288], [8.793, 9.187, 2.862], [5.151, 2.702, 2.453], [9.486, 3.004, 6.81], [9.43, 8.034, 0.338], [2.871, 5.443, 9.065], [0.493, 7.388, 2.348], [10.401, 2.764, 0.554], [10.042, 5.812, 4.861], [0.671, 6.185, 10.504], [0.274, 3.404, 3.524], [1.123, 5.895, 6.76], [4.473, 0.363, 1.122], [7.023, 1.579, 7.765], [3.862, 10.597, 4.307], [8.797, 9.859, 8.416], [7.271, 7.034, 8.81], [5.943, 4.53, 8.781], [5.668, 8.162, 4.014], [0.044, 10.173, 0.143], [3.966, 1.805, 7.65], [2.159, 1.458, 10.241], [4.799, 7.456, 7.009], [6.026, 9.933, 6.254], [7.285, 5.299, 6.288], [3.447, 2.814, 4.364], [3.164, 9.637, 6.895], [5.677, 2.441, 10.447], [3.143, 3.978, 0.978], [9.957, 0.916, 2.436], [6.654, 0.54, 3.158], [6.023, 2.636, 5.395], [9.686, 5.002, 1.884], [2.547, 8.961, 1.437], [7.602, 3.003, 1.451], [4.415, 10.279, 9.217], [0.027, 8.965, 5.173], [0.958, 0.221, 7.749], [2.211, 5.28, 3.798], [8.696, 0.405, 5.5], [3.822, 6.386, 2.012], [6.054, 5.654, 0.73], [7.631, 0.29, 0.23], [2.852, 7.844, 4.78], [5.398, 5.09, 3.72], [10.351, 7.605, 8.067], [1.331, 2.95, 6.086], [1.679, 8.447, 9.397], [4.321, 7.527, 10.036], [7.648, 6.438, 2.986], [8.594, 4.49, 9.719]], "Sn": [[0.814, 8.206, 0.524], [1.264, 6.55, 8.627], [6.863, 4.106, 10.637], [7.894, 2.211, 5.91], [0.743, 1.157, 0.803], [1.602, 2.147, 4.162], [4.421, 8.934, 5.423], [5.754, 6.797, 2.497], [9.879, 10.364, 4.068], [6.264, 1.273, 1.345], [9.452, 3.003, 2.385], [3.701, 4.304, 2.849]], "Zn": [[8.834, 7.986, 9.246], [0.349, 5.474, 3.221], [8.939, 9.902, 1.004], [9.188, 7.048, 2.053], [3.199, 3.116, 6.507], [0.033, 9.61, 8.647], [2.43, 7.484, 2.951], [3.226, 10.464, 2.523], [6.692, 7.361, 6.928], [2.724, 0.519, 8.643], [10.234, 7.367, 6.084], [4.492, 5.767, 8.094], [7.821, 5.147, 8.097], [3.509, 5.792, 0.108], [10.239, 4.711, 0.033], [7.806, 0.546, 9.154], [2.672, 6.068, 5.555], [10.715, 4.372, 5.93], [5.452, 2.7, 8.429], [6.22, 7.348, 10.36], [7.975, 9.697, 6.59], [4.363, 9.323, 0.263], [0.088, 1.643, 6.92], [5.636, 4.583, 5.656], [5.048, 1.373, 4.186], [6.67, 3.625, 3.3], [3.765, 8.56, 8.466], [1.51, 9.838, 6.016], [3.663, 2.188, 0.429], [8.149, 6.235, 4.788], [5.198, 0.214, 7.572], [6.826, 9.416, 3.085]]}}, "run_times": ["r²SCAN response to a field in our DFT code, 4 runs (100 to 102 atoms): 26 to 28 s each on one H100."]}